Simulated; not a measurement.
{"material": "amorphous P₀.₉B₀.₁O₂.₄ on Ge", "family": "amorphous insulators on silicon, germanium and other cubic channels", "design": {"channel": "Ge", "host": "P", "guest": "B", "share": 0.1, "nitrogen": 0}, "what": "band alignment of amorphous P₀.₉B₀.₁O₂.₄ and Ge(001), as the mean of 10 stacks", "method": "A stack is periodic, with two abrupt interfaces on Ge(001), and has no native oxide, interlayer, hydrogen or fixed charge. The insulator has just enough extra anions to take the electrons of the faces' cut bonds. The insulator was melted and quenched between the faces by the learned potential PET-MAD, with every mass set to 25 u, under restraints that keep the channel whole, its back bonds free of anions, the anions apart and the film unpolarised. Then r²SCAN relaxed it for up to about eight steps at one k-point, with the channel's inner planes held, and lined up the two sides by the potentials at their atoms. The insulator's edges are medians over 5 cells of the glass alone, which PET-MAD quenched and r²SCAN relaxed. They are from PBE0 with 1/ε∞ of exact exchange, in one snapshot of PET-MAD's zero-point and 300 K vibrations. The channel's edges are HSE06's at r²SCAN's lattice, with the valence edge raised as spin–orbit coupling raises r²SCAN's. The code is our DFT code, but for the channel's lattice and spin–orbit shift and the glass's ε∞, which are VASP's. The optical permittivity is from r²SCAN in VASP.", "check_against_measurements": {"summary": "This method failed its check, against internal photoemission from one group on 12 channels and photoemission from seven groups on silicon. Between channels, a change in the insulator's conduction edge over the channel's valence edge was 0.68 eV off (root mean square), where 0.5 was allowed and predicting no change gives 0.70. A change of insulator was 0.69 eV off for electrons, against 0.64, and 0.87 for holes, against 0.92. Without silica, both were about twice as far off as predicting no change. Against internal photoemission, the conduction edges of insulators other than silica lay 0.5 eV too low on silicon, on average, and 0.5 eV too high on germanium. Barriers for holes were 0.7 eV too high on average, and Al₂O₃'s and HfO₂'s on silicon 0.9 to 2.3 eV too high. Nine of the alloy channels weren't compared, SiGe among them. The channel's gap, which the barrier for electrons subtracts, is unchecked, as are the density, the permittivity and the bonds.", "properties": {}}, "caveats": ["The potential feels no long-range field, and it sets where the ions near the interface end up, and so the interface's dipole. Melting eight pairs again in r²SCAN moved their mean barriers by up to 0.7 eV, and the standard errors leave that out.", "A stack has a gap if r²SCAN gives it over 0.3 eV at its one k-point. The others are averaged in, and the mean is unsound if they are the majority.", "By our own rule, a cell is partly crystallised if its cations' strongest Bragg peak is over half a perfect crystal's. Glassy ones have 0.15 to 0.4 of it, and some lie between.", "The hybrid's gaps of these glasses can miss those of real films by about 2 eV either way. Silica's is 9.9 eV against a measured 8.9 (Afanas'ev and Stesmans, 2000)."], "percent_of_stacks_with_a_gap": 60.0, "channel_gap_ev": 0.618, "values": {"electron_barrier_ev": 4.708, "hole_barrier_ev": 4.3, "insulator_gap_ev": 9.626, "density_g_cm3": 1.824, "optical_permittivity": 1.927}, "standard_errors_of_sampling": {"electron_barrier_ev": 0.277, "hole_barrier_ev": 0.319, "insulator_gap_ev": 0.241, "density_g_cm3": 0.034, "optical_permittivity": 0.015}, "standard_deviation_between_stacks_ev": 0.811, "with_the_glass_edges_from": {"r2scan": {"electron_barrier_ev": 3.401, "hole_barrier_ev": 1.327}, "hse06": {"electron_barrier_ev": 3.671, "hole_barrier_ev": 2.173}, "dielectric_dependent_pbe0_at_rest": {"electron_barrier_ev": 5.094, "hole_barrier_ev": 4.396}}, "partly_crystallised_but_counted_with_the_rest": {"stacks": "0 of 10", "cells_of_the_glass": "0 of 5"}, "definitions": "The barrier for holes is the channel's valence edge less the insulator's, and that for electrons is the insulator's conduction edge less the channel's. By our own rule, the glass's valence edge passes over one filled level for every 20 anions, which in oxides usually puts it 0.2 to 0.7 eV under the highest, and with nitrogen can put it further. Its conduction edge passes over up to as many empty levels that are spread over fewer than ten atoms.", "run_times": ["r²SCAN and HSE06 on the channel's crystal in our DFT code (8 atoms): 44 s on 16 vCPUs (Intel Xeon).", "melt, quench and vibrations of the glass with PET-MAD, 6 runs (109 atoms): 2,769 to 3,545 s each on 4 vCPUs (AMD EPYC).", "r²SCAN relaxation of the glass in our DFT code, 5 runs (109 atoms): 585 to 1,845 s each on 16 vCPUs (AMD EPYC, Intel Xeon).", "levels of the glass in our DFT code, once with HSE06 and twice with dielectric-dependent PBE0, 5 runs (109 atoms): 256 to 562 s each on 16 vCPUs (AMD EPYC, Intel Xeon).", "r²SCAN relaxation of the glass in our DFT code, with no result: 3,229 s on 16 vCPUs (Intel Xeon).", "melt and quench of the insulator on the channel with PET-MAD, 10 runs (240 atoms): 537 to 1,461 s each on 16 vCPUs (AMD EPYC, Intel Xeon).", "r²SCAN relaxation of the stack in our DFT code, 10 runs (240 atoms): 346 to 1,359 s each on 16 vCPUs (AMD EPYC, Intel Xeon)."]}